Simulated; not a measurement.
{"formula": "Pd2AuAs", "space_group": "Cmcm", "property": "relaxed structure and formation energy", "method": {"name": "r²SCAN", "program": "dft", "known_error": "On compounds other than oxides and halides in our tests, it missed measured formation enthalpies by 0.06 eV per atom and volumes by 1.6% on average. Its competing phases and elements may have used any of our builds. Put on one zero, their energies agreed within 0.13 meV per atom in nine of ten, but about one magnetic run in fifty ended in another state."}, "notes": ["DFT took every step of the relaxation. No distortion of lower symmetry was looked for, except any that an order of spins or orbitals brings, so the crystal may be unstable against one.", "The values with spin–orbit coupling rest on a further run, with no atom moved. All the others leave it out.", "The hull is built from a list of measured and predicted phases of these elements, in the same method. Most of those were relaxed by a learned potential and then loosely by DFT, which in a few left the potential's cell as it was.", "In our tests the cohesive energies of 22 transition metals missed by 0.4 eV per atom on average, and a compound carries its elements' errors in proportion.", "The states at the Fermi level are averaged over about 0.1 eV.", "The formation energy is relative to fcc Pd (ferromagnetic in r²SCAN, unlike the real metal; the moments lower that metal by about 10 meV per Pd atom), fcc Au and black As (not its usual form).", "Our list of phases has no other structure of this formula, so none was compared."], "caution": "Some of these results are doubtful; see the notes after them.", "structure": {"cell": {"a": 3.371, "b": 10.567, "c": 7.289}, "sites": [["Pd", "8f", 0, 0.1356, 0.042], ["Au", "4c", 0, 0.4646, 0.25], ["As", "4c", 0, 0.7449, 0.25]], "relaxed_in": "r²SCAN", "before_relaxation": {"source": "a calculated one from the Alexandria database", "space_group": "Cmcm", "cell": {"a": 3.337, "b": 10.71, "c": 7.438}, "sites": [["Pd", "8f", 0, 0.1359, 0.0428], ["Au", "4c", 0, 0.4647, 0.25], ["As", "4c", 0, 0.7472, 0.25]]}}, "values": {"formation_energy_eV_per_atom": -0.22, "energy_above_hull_meV_per_atom": 59, "cohesive_energy_eV_per_atom": 3.84, "band_gap_eV": 0.0, "states_at_fermi_level_per_eV_per_atom": 0.27, "unenhanced_sommerfeld_coefficient_mJ_per_K2_per_mol_of_atoms": 0.65, "density_g_per_cm3": 12.4, "volume_Å3_per_atom": 16.23, "magnetic_order": "none", "formation_energy_with_spin_orbit_eV_per_atom": -0.215, "band_gap_with_spin_orbit_eV": 0.0, "states_at_fermi_level_with_spin_orbit_per_eV_per_atom": 0.28, "dimensions_of_bonding": 3, "is_polar": false, "nearest_neighbours_Å": {"Pd–As": 2.48, "Au–As": 2.87}, "neighbours": {"Pd": "3 As (1 at 2.48 and 2 at 2.54 Å), 4 Au (2 at 2.90 and 2 at 2.91 Å) and 4 Pd (1 at 2.93, 2 at 3.01 and 1 at 3.03 Å)", "Au": "3 As (2 at 2.87 and 1 at 2.96 Å), 8 Pd (4 at 2.90 and 4 at 2.91 Å) and 2 Au at 3.37 Å", "As": "6 Pd (2 at 2.48 and 4 at 2.54 Å) and 3 Au (2 at 2.87 and 1 at 2.96 Å)"}, "lowest_mixture_of_other_formulas": [{"formula": "Pd7As3", "space_group": "R-3", "share_of_atoms": 0.682, "formation_energy_eV_per_atom": -0.376, "structure_is_by_analogy": true}, {"formula": "Au", "share_of_atoms": 0.25}, {"formula": "PdAs2", "space_group": "Pa-3", "share_of_atoms": 0.068, "formation_energy_eV_per_atom": -0.345, "structure_is_from": "the Materials Project"}], "energy_above_that_mixture_meV_per_atom": 59, "lower_form_from_a_second_start": {"space_group": "Cmcm", "cell": {"a": 3.452, "b": 13.405, "c": 5.812}, "sites": [["Pd", "8f", 0, 0.131, 0.006], ["Au", "4c", 0, 0.4882, 0.25], ["As", "4c", 0, 0.7158, 0.25]]}}, "notes_on_the_results": {"notes": ["Through its 3 As, Pd shares edges with 3 Pd and 1 Au, and corners with 9 Pd (Pd–As–Pd 83 to 138°) and 7 Au. Through its 3 As, Au shares edges with 2 Pd, and corners with 14 Pd and 6 Au (Au–As–Au 72 to 144°).", "Started from a learned potential's guess instead, DFT relaxes the crystal into another form, with space group Cmcm and 16.81 Å³ per atom, which is 13 meV per atom lower, and which the energy above the hull doesn't count.", "Neighbours in that form: Pd has 3 As (2 at 2.51 and 1 at 2.54 Å), 4 Au (2 at 2.78 and 2 at 2.94 Å) and 2 Pd at 2.84 and 2.98 Å. Au has 8 Pd (4 at 2.78 and 4 at 2.94 Å), 2 Au at 2.92 Å and 1 As at 3.05 Å. As has 6 Pd (4 at 2.51 and 2 at 2.54 Å) and 1 Au at 3.05 Å [distorted AsPd₆ trigonal prism].", "The other values and the later notes are of the crystal, and not of that form.", "No lower state came from starting with parallel spins.", "Its electrons could fill whole bands, but these overlap the next by at least 0.81 eV."]}, "run_times": {"relaxation_and_ground_state": ["The learned potential PET-MAD, first guess at the structure, which DFT may not use (8 atoms): 16 s on 4 vCPUs (Intel Xeon).", "r²SCAN single point, 10 runs (8 atoms): from 11 s (240 k-points, light settings) to 31 s (750 k-points) on 4 vCPUs (AMD EPYC), summing to 3.1 min.", "r²SCAN relaxation, 3 runs (8 atoms): from 9 s (288 k-points, 5 steps) to 24 s (288 k-points, 13 steps) on 16 vCPUs (AMD EPYC), summing to 45 s.", "r²SCAN relaxation (8 atoms, 120 k-points, 5 steps): 16 s on 4 vCPUs (AMD EPYC).", "r²SCAN single point with band energies (8 atoms, 400 k-points, bands at 301 k-points): 13 s on 16 vCPUs (AMD EPYC).", "r²SCAN single point with density of states (8 atoms, 144 k-points, 1,152-point k-mesh for the density of states): 23 s on 4 vCPUs (AMD EPYC).", "r²SCAN+SOC single point with density of states (8 atoms, 144 k-points, 1,152-point k-mesh for the density of states): 23 s on 16 vCPUs (AMD EPYC).", "Together these used 38 vCPU-minutes."]}}